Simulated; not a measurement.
{"formula": "In3Se2S2", "space_group": "C2/m", "property": "orbital make-up of the electronic states", "method": {"name": "r²SCAN+rVV10, with Löwdin's projections of the states", "program": "our DFT code", "known_error": "In our tests on 61 crystals, our DFT code and VASP agreed within 0.05 eV on a centre and 1 point on a share nine times in ten, but another choice of orbitals often changes a share by 10 to 60% of itself, and typically moves a centre by 0.1 eV, or by 0.3 for an early metal's d and 0.7 for a metal's p."}, "notes": ["Our DFT code projects the states on free atoms' orbitals, made orthogonal by Löwdin's method, and our own script averages over energy, so counts and shares are approximate.", "A shell's centre is the mean energy of the middle 80% of its filled states, over all its element's atoms, and its marks are the means around their 10% and 90% points. Its count includes its share of the bonds, so a formally empty shell has one too.", "Energies are from the Fermi level, and states are counted down to −17 eV. A shell may have gaps between its marks, so its centre is a mean and needn't be a level. Weight in a distant band can pull a mark far out, and the centre too.", "Densities of states are of both spins, and are converged to about 5%, except beside narrow peaks and in dips. Those at the Fermi level are averaged over about 0.1 eV, so beside a steep edge they take in its tail.", "The rest of the states lies in shells that aren't named, such as most elements' outer s, or in no orbital, as between the atoms.", "These states are calculated without spin–orbit coupling, which would split In 5p and Se 4p."], "structure": {"cell": {"a": 13.705, "b": 4.487, "c": 6.554, "beta": 105.6}, "sites": [["In", "2a", 0, 0, 0], ["In", "4i", 0.3688, 0, 0.5368], ["Se", "4i", 0.4364, 0, 0.1956], ["S", "4i", 0.1728, 0, 0.3161]], "relaxed_in": "r²SCAN+rVV10", "starting_structure": "a calculated one from the Alexandria database"}, "values": {"filled_shells": {"In 5s": {"electrons_per_atom": 1.1, "centre_eV": -6.41, "lower_mark_eV": -12.0, "upper_mark_eV": -1.2}, "In 5p": {"electrons_per_atom": 1.5, "centre_eV": null, "lower_mark_eV": null, "upper_mark_eV": -3.0}, "Se 4p": {"electrons_per_atom": 4.5, "centre_eV": -3.69, "lower_mark_eV": -6.5, "upper_mark_eV": -2.3}, "S 3p": {"electrons_per_atom": 4.6, "centre_eV": -4.17, "lower_mark_eV": -7.0, "upper_mark_eV": -2.4}}, "states_at_the_fermi_level_per_eV_per_atom": 0.17, "mean_states_per_eV_per_atom_in_ranges_from_the_fermi_level": {"−1.5 to 0 eV": 0.095, "−0.3 to 0 eV": 0.14, "0 to 0.3 eV": 0.22, "0 to 1.5 eV": 0.34}, "shares_at_the_fermi_level_percent": {"In 5s": 46, "Se 4p": 17, "S 3p": 16, "In 5p": 13, "the rest": 8}, "states_at_the_fermi_level_per_eV_per_atom_of_its_element": {"In 5s": 0.18, "In 5p": 0.051, "Se 4p": 0.099, "S 3p": 0.098}}, "ground_state": {"method": "r²SCAN+rVV10", "program": "our DFT code", "energy_above_hull_meV_per_atom": 100, "magnetic_order": "none"}, "notes_on_the_results": {"notes": ["Part of In 5p lies far down, among the s bands, which pull its lower mark down to −14.4 eV, and can pull its centre too, which comes out at −6.95 eV, so neither is given as a value.", "Within 1.5 eV of the Fermi level the density of states, per eV and atom and averaged over about 0.1 eV, is highest (0.48) at +1.05 eV. Within 1.5 eV of the Fermi level it is lowest (0.014) at the lower end of that range.", "The remaining notes are on the crystal's structure and ground state.", "Another structure of this formula, one from Alexandria in space group C2/m too but with its atoms arranged differently, lies 68 meV per atom below the crystal."]}, "run_times": {"this_property": ["Our DFT code, r²SCAN+rVV10 single point with density of states (7 atoms, 486 k-points, 2,816-point k-mesh for the density of states): 40 s on 16 vCPUs (AMD EPYC)."]}}